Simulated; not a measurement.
{"formula": "Mg2Cu3", "space_group": "Cmce", "property": "electric field gradients and quadrupole couplings", "method": {"name": "r²SCAN", "program": "dft", "known_error": "In our tests on 74 crystals, 83 quadrupole couplings of various elements lay typically 10% from the measured ones, and within 25% four times in five, though small ones can be far off."}, "notes": ["The gradients are for atoms at rest. Vzz is the tensor's principal value of largest size. A coupling is the size of eQVzz/h, for the isotope's tabulated quadrupole moment Q (Stone, IAEA, INDC(NDS)-0833, 2021). A site's number counts its element's sites in the structure's order."], "caution": "Some of these results are doubtful; see the notes after them.", "structure": {"cell": {"a": 4.905, "b": 8.52, "c": 7.421}, "sites": [["Mg", "8f", 0, 0.1585, 0.4108], ["Cu", "4a", 0, 0, 0], ["Cu", "8e", 0.25, 0.4013, 0.25]], "relaxed_in": "r²SCAN", "starting_structure": "a calculated one from the Alexandria database"}, "values": {"sites": {"Mg": {"Vzz_1e21_V_per_m2": -1.28, "asymmetry": 0.01, "isotope": "25Mg", "quadrupole_coupling_size_MHz": 6.18, "highest_NQR_line_MHz": 1.85}, "Cu1": {"Vzz_1e21_V_per_m2": -5.53, "asymmetry": 0.41, "Vzz_axis": "at 31° to its shortest bond (to Cu)", "isotope": "63Cu", "quadrupole_coupling_size_MHz": 29.4, "highest_NQR_line_MHz": 15.1}, "Cu2": {"Vzz_1e21_V_per_m2": -6.09, "asymmetry": 0.41, "Vzz_axis": "at 34° to its shortest bond (to Cu)", "isotope": "63Cu", "quadrupole_coupling_size_MHz": 32.4, "highest_NQR_line_MHz": 16.7}}}, "ground_state": {"method": "r²SCAN", "program": "dft", "energy_above_hull_meV_per_atom": 80, "magnetic_order": "none"}, "notes_on_the_results": {"notes": ["By Löwdin's projections, Cu1's d orbitals hold 9.83 electrons, and dxy + dx²−y² − (dxz + dyz)/2 − dz² is +0.03, with z along the axis of Vzz; Cu2's d orbitals hold 9.84 electrons, and dxy + dx²−y² − (dxz + dyz)/2 − dz² is +0.03, with z along the axis of Vzz. These counts move charge from anions to cations, so they compare only between sites with like neighbours, and to about 0.03 electron. A positive imbalance makes Vzz more positive, but uneven p orbitals, which aren't counted, often outweigh it.", "At Mg, a coarser mesh of k-points may change the gradient by up to a quarter, or by 0.04 × 10²¹ V/m² where it is small."]}, "run_times": {"this_property": ["r²SCAN single point with electric field gradients, 2 runs (10 atoms): 18 s (1,296 k-points) and 23 s (2,592 k-points) on 16 vCPUs.", "r²SCAN single point (10 atoms, 600 k-points): 29 s on 4 vCPUs (AMD EPYC).", "Together these used 13 vCPU-minutes."]}}